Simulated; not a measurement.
{"formula": "Ba2IrAgN", "space_group": "P4/mmm", "property": "Mössbauer parameters", "of": {"nucleus": "193Ir"}, "method": {"name": "r²SCAN+rVV10", "program": "dft", "known_error": "These runs use's own PAW data, which differ from the ground state's."}, "notes": ["Spin–orbit coupling is left out, which can move the gradients at and beside Ir. In our tests it moved some heavy elements' by next to nothing, and Bi's in Bi₂Se₃ by over half."], "structure": {"cell": {"a": 5.758, "c": 3.763}, "sites": [["Ba", "2e", 0, 0.5, 0.5], ["Ir", "1a", 0, 0, 0], ["Ag", "1c", 0.5, 0.5, 0], ["N", "1b", 0, 0, 0.5]], "relaxed_in": "r²SCAN+rVV10", "starting_structure": "a calculated one from the Open Quantum Materials Database"}, "values": {"sites": {"Ir": {"isomer_shift_mm_per_s": 1.74, "quadrupole_splitting_mm_per_s": -8.95, "Vzz_1e21_V_per_m2": -58.0, "asymmetry": 0, "Vzz_axis": "along c (towards a neighbouring N)"}}}, "ground_state": {"method": "r²SCAN+rVV10", "program": "dft", "energy_above_hull_meV_per_atom": 0, "magnetic_order": "none"}, "notes_on_the_results": {"notes": ["The parameters are for atoms at rest. Velocities are for the γ ray of 73 keV. The splitting has the sign of eQVzz, for the ground level's tabulated quadrupole moment Q of +751 mb (Stone, IAEA, INDC(NDS)-0833, 2021).", "By Löwdin's projections in the DFT code, Ir's d orbitals hold 7.74 electrons, and dxy + dx²−y² − (dxz + dyz)/2 − dz² is +0.90, with z along the axis of Vzz. These counts move charge from anions to cations, so they compare only between sites with like neighbours, and to about 0.03 electron. A positive imbalance makes Vzz more positive, but uneven p orbitals, which aren't counted, often outweigh it.", "The isomer shift is against Ir metal, from the density at the nucleus by a straight line that is fitted to the measured shifts of 7 sites. So few sites make the known error itself unsure, and five of them are complex ions, which we calculated in salts of our own choice."]}, "run_times": {"this_property": ["r²SCAN+rVV10 single point with electric field gradients (5 atoms, 2,940 k-points): 50 s on 4 vCPUs (Intel Xeon).", "r²SCAN+rVV10 single point with electric field gradients on a coarser k-mesh as a check (5 atoms, 1,536 k-points): 34 s on 4 vCPUs (Intel Xeon).", "r²SCAN+rVV10 single point (5 atoms, 648 k-points): 18 s on 4 vCPUs (AMD EPYC).", "Together these used 6.8 vCPU-minutes."]}}